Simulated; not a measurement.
{"formula": "Cs2Cd3Te4", "space_group": "Ibam", "property": "relaxed structure and ground state", "method": {"name": "PBEsol", "program": "dft", "in_general": "The crystal is relaxed with density functional theory in a plane-wave PAW code, using PBEsol, a GGA functional, with spin. DFT starts from a learned potential's guess (PET-MAD or PET-OMat) where that lies near the starting structure, and from the starting structure too where the guess goes far. A few collinear magnetic orders are tried wherever a moment survives, and the relaxation keeps the starting symmetry unless such an order lowers it. All this is at 0 K, for perfectly ordered crystals, without zero-point energy, spin–orbit coupling, a Hubbard U or long-range dispersion forces.", "caveats": ["Spin–orbit coupling, which is left out, may narrow this gap. In our tests on 257 tellurides, pooled over methods from PBE and r²SCAN to hybrids and G₀W₀, it took 0.2 eV off the gap in the median, and up to 0.6."]}, "values": {"volume_Å3_per_atom": 37.31, "density_g_per_cm3": 5.51, "formation_energy_eV_per_atom": -0.689, "band_gap_eV": 1.57, "least_direct_gap_eV": 1.57, "magnetic_order": "none"}, "structure": {"cell": {"a": 6.699, "b": 13.112, "c": 15.293}, "sites": [["Cs", "8j", 0.2314, 0.3772, 0], ["Cd", "4a", 0, 0, 0.25], ["Cd", "8g", 0, 0.2713, 0.25], ["Te", "16k", 0.2254, 0.8694, 0.3599]], "relaxed_in": "PBEsol", "starting_structure": "a measured one from the Crystallography Open Database", "before_relaxation": {"space_group": "Ibam", "cell": {"a": 6.667, "b": 13.01, "c": 15.39}, "sites": [["Cs", "8j", 0.2312, 0.378, 0], ["Cd", "4a", 0, 0, 0.25], ["Cd", "8g", 0, 0.2719, 0.25], ["Te", "16k", 0.2264, 0.8697, 0.3593]]}}, "measured": ["Measured at an unlisted temperature: a = 6.667 Å, b = 13.010 Å and c = 15.390 Å (Narducci and Ibers, Journal of Alloys and Compounds 306, 170, 2000; COD 1521662). The relaxed volume is 0.6% larger. In the measured cell, the relaxed fractional coordinates put every atom within 0.02 Å of its measured place."], "notes_on_the_results": {"notes": ["Relaxed Cs₂Cd₃Te₄: space group Ibam, 18 atoms in the primitive cell, 37.31 Å³ per atom, 5.51 g/cm³", "Neighbours: Cs has 8 Te at 3.88 to 4.01 Å [CsTe₈ cube]. Cd1 has 4 Te at 2.84 Å [CdTe₄ tetrahedron, angles 106 to 116°]. Cd2 has 4 Te (2 at 2.80 and 2 at 2.92 Å) and 2 Cd at 3.40 Å [CdTe₄ tetrahedron, angles 102 to 125°]. Te has 3 Cd (1 at 2.80, 1 at 2.84 and 1 at 2.92 Å) and 4 Cs at 3.88 to 4.01 Å.", "Formation energy: −0.689 eV per atom, from bcc Cs (space group Im-3m), hcp Cd (space group P6_3/mmc) and trigonal Te (space group P3_121).", "Magnetism: no moments survive from a start with parallel spins.", "Band gap (PBEsol): 1.57 eV, direct, at Γ. Spin–orbit coupling, which is left out, may narrow this gap. In our tests on 257 tellurides, pooled over methods from PBE and r²SCAN to hybrids and G₀W₀, it took 0.2 eV off the gap in the median, and up to 0.6."]}, "run_times": {"this_calculation": ["PBEsol single point (18 atoms, 24 k-points, spin-polarised): 98 s on 4 vCPUs (Intel Xeon).", "PBEsol relaxation (18 atoms, 24 k-points, 6 steps): 47 s on 4 vCPUs (Intel Xeon).", "PBEsol relaxation (18 atoms, 72 k-points, 2 steps): 15 s on 16 vCPUs (Intel Xeon).", "PBEsol single point with band energies (18 atoms, 24 k-points, bands at 29 k-points): 11 s on 16 vCPUs (Intel Xeon).", "PBEsol single point with band energies (18 atoms, 24 k-points, bands at 4 k-points): 27 s on 4 vCPUs (Intel Xeon).", "Together these used 18 vCPU-minutes."]}}